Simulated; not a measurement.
{"formula": "Rb2Ni2TeO6", "space_group": "C2/m", "property": "band gap", "method": {"name": "HSE06, without phonons or spin–orbit coupling, but for the values that name the coupling", "program": "dft", "known_error": "In our tests on 44 magnetic insulators of 3d metals, HSE06 missed the measured gap, mostly an edge of absorption, by 0.7 eV on average, and was usually too wide."}, "notes": ["Whether the gap is direct is judged in the zone of the magnetic cell, which is twice as large as the crystal's primitive cell and folds its bands.", "Excitations within a partly filled d shell can absorb light far below this gap.", "That is with the moments along c, and is only an estimate, since a magnet's band edges may be other states in the two methods.", "The remaining notes are on the crystal's structure and ground state.", "r²SCAN+U can choose the wrong magnetic order, or give one to a crystal that really has none."], "values": {"band_gap_eV": 4.11, "gap_type": "indirect, but nearly direct", "least_direct_gap_eV": 4.12, "band_gap_with_spin_orbit_eV": 4.11, "sizes_of_the_largest_moments_within_atomic_spheres_μB": {"Ni": 1.72}}, "structure": {"cell": {"a": 5.337, "b": 9.223, "c": 6.821, "beta": 108.46}, "sites": [["Rb", "4g", 0, 0.171, 0], ["Ni", "4h", 0, 0.3336, 0.5], ["Te", "2c", 0, 0, 0.5], ["O", "4i", 0.2469, 0, 0.3416], ["O", "8j", 0.218, 0.1553, 0.6627]], "relaxed_in": "r²SCAN+U (U = 2.4 eV on Ni)", "starting_structure": "a calculated one from the Alexandria database"}, "ground_state": {"method": "r²SCAN+U", "program": "dft", "energy_above_hull_meV_per_atom": 0, "band_gap_eV": 3.09, "band_gap_with_spin_orbit_eV": 3.09, "magnetic_order": "antiferromagnetic"}, "notes_on_the_results": {"notes": ["Spin–orbit coupling doesn't change the gap in r²SCAN+U on this structure, and so is taken not to change HSE06's."]}, "run_times": {"this_property": ["HSE06 single point with band energies (22 atoms, 16 k-points, bands at 1 k-point, spin-polarised): 62 s on 16 vCPUs (Intel Xeon)."]}}